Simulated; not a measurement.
{"formula": "Cu2CdGeTe4", "space_group": "I-42m", "property": "thermal expansion", "method": {"name": "the quasi-harmonic approximation to first order (Grüneisen's relation), by finite displacements in r²SCAN+rVV10", "program": "The DFT code for the forces and stresses, with our own scripts for the phonons and their sums", "known_error": "In our test of r²SCAN on 31 insulators without moments, mostly simple and all bonded in three dimensions, the mean coefficient near 300 K was typically 9% from the measured one, and nine in ten were within 20%, while the seven whose axes were compared, all uniaxial, were typically 1 × 10⁻⁶/K off along an axis and 4 at worst, which a crystal that expands more may exceed."}, "notes": ["The phonons are frozen waves at 3 special wavevectors, in supercells of up to 32 atoms, with the crystal pulled and pushed by up to 0.8%.", "The modes and the stiffness are kept as at 0 K, so above 300 K a real crystal's coefficient usually rises further than these do.", "The full quasi-harmonic approximation, which lets the crystal soften as it swells, is no surer than the first order. Here the full approximation takes each frequency as a straight line in the strain. In our test on seven cubic crystals, a fifth to a third of its rise over the first-order value came from that simplification.", "The listed modes are at the volume of 0 K, and their Grüneisen parameters are for pressure from all sides. A single mode's is less sure than a group's, above all at a low frequency.", "Left out are defects, melting and other changes of phase, and any anharmonicity beyond the modes' shift with strain.", "A mean coefficient is over the directions, and at one temperature unless a range is named. The bulk moduli are Reuss's bound. Those at 0 and 300 K are the static lattice's at those temperatures' volumes, so they have only the softening that comes from swelling. The modes are grouped by frequency, and their Grüneisen parameters are weighted by heat capacity. Those, the thermal pressures and any compliances are at the volume of 0 K with zero-point motion, and the mean coefficient is the thermal pressure over three times the modulus there.", "Wavevectors q are in the reciprocal axes of the conventional cell.", "The values leave out spin–orbit coupling.", "The remaining notes are on the crystal's structure and ground state.", "r²SCAN+rVV10 puts Cu's and Ag's filled d levels too high, so such a compound's gap is typically 0.6 to 1.1 eV too narrow, and can close.", "With spin–orbit coupling a gap in r²SCAN+rVV10 is usually too narrow, so it needn't be nearer the real one than the gap without."], "structure": {"cell": {"a": 6.151, "c": 11.914}, "sites": [["Cu", "4d", 0, 0.5, 0.25], ["Cd", "2a", 0, 0, 0], ["Ge", "2b", 0, 0, 0.5], ["Te", "8i", 0.2359, 0.2359, 0.3623]], "relaxed_in": "r²SCAN+rVV10", "starting_structure": "a calculated one from the Materials Project"}, "values": {"mean_linear_expansion_at_300_K_1e-6_per_K": 9.2, "expansion_by_axis_at_300_K_1e-6_per_K": {"a": 9.9, "b": 9.9, "c": 7.9}, "thermal_pressure_by_axis_at_300_K_MPa_per_K": {"a": 1.5, "b": 1.5, "c": 1.4}, "compliances_at_0_K_per_TPa": {"S11 + S12": 16.3, "S13": -10.4, "S33": 27.5}, "mean_linear_expansion_by_temperature_1e-6_per_K": {"100 K": 5.9, "200 K": 8.6, "300 K": 9.2, "400 K": 9.5, "500 K": 9.6, "700 K": 9.8, "1000 K": 9.9, "1300 K": 10.0}, "mean_linear_expansion_from_300_to_1000_K_1e-6_per_K": 9.7, "fully_quasi_harmonic_expansion_at_300_K_1e-6_per_K": 9.8, "electrons_part_of_expansion_1e-6_per_K": 0.1, "mean_gruneisen_parameter_at_300_K": 1.04, "mean_frequency_by_third_of_the_modes_cm-1": {"lowest": 51, "middle": 130, "highest": 187}, "gruneisen_parameter_by_third_of_the_modes": {"lowest": -0.5, "middle": 1.6, "highest": 2.0}, "part_of_mean_expansion_by_third_of_the_modes_1e-6_per_K": {"lowest": -1.4, "middle": 4.8, "highest": 5.7}, "thermal_pressure_at_300_K_MPa_per_K": 1.5, "zero_point_swelling_percent_of_volume": 0.37, "volume_at_300_K_Å3_per_atom": 28.43, "density_at_300_K_g_per_cm3": 6.0, "static_bulk_modulus_GPa": 54, "bulk_modulus_at_0_K_GPa": 53, "bulk_modulus_at_300_K_GPa": 52, "heat_capacity_at_constant_pressure_at_300_K_J_per_K_mol_atoms": 24.3, "specific_heat_at_300_K_J_per_g_K": 0.237, "calculated_wavevectors": [{"at": "q = (1/4, 0, 1/4)", "percent_of_zone": 25.0, "modes_as_cm-1_and_gruneisen_parameter": [[25, -0.3], [32, -0.1], [45, -1.6], [50, -0.9], [53, 1.2], [60, -0.6], [65, 0.2], [72, -0.2], [74, -0.1], [118, 1.5], [124, 1.6], [131, 1.7], [140, 1.9], [144, 1.9], [144, 1.8], [157, 1.8], [159, 2.2], [165, 2.4], [174, 2.41], [175, 2.52], [177, 2.45], [210, 1.41], [212, 1.36], [223, 1.45]]}, {"at": "q = (1/4, 0, 3/4)", "percent_of_zone": 25.0, "modes_as_cm-1_and_gruneisen_parameter": [[34, -0.6], [43, -0.8], [47, -0.7], [48, -0.4], [54, -1.0], [56, -0.6], [66, -0.3], [68, -0.3], [82, 1.3], [107, 1.5], [121, 1.6], [135, 1.8], [138, 1.8], [147, 1.9], [150, 1.9], [155, 1.9], [158, 2.2], [167, 2.4], [171, 2.39], [175, 2.49], [177, 2.46], [212, 1.39], [214, 1.33], [225, 1.42]]}, {"at": "q = (1/2, 1/4, 1/4)", "percent_of_zone": 50.0, "modes_as_cm-1_and_gruneisen_parameter": [[38, -1.3], [43, -1.0], [44, -0.8], [48, -0.5], [50, -0.3], [56, -0.3], [62, 0.0], [71, 0.1], [98, 1.4], [112, 1.3], [119, 1.3], [124, 1.4], [141, 1.9], [146, 1.9], [150, 2.0], [155, 2.1], [158, 2.0], [168, 2.4], [170, 2.39], [176, 2.5], [178, 2.43], [211, 1.39], [213, 1.36], [224, 1.44]]}]}, "measured": ["Measured: density 6.05 g/cm³ (tetragonal).", "Measured: density 6.12 g/cm³ (stannite, 300 K, X-ray)."], "ground_state": {"method": "r²SCAN+rVV10", "program": "dft", "energy_above_hull_meV_per_atom": 13, "magnetic_order": "none"}, "notes_on_the_results": {"notes": ["As a check, another set that samples the zone more coarsely (3 special wavevectors, in supercells of up to 32 atoms) gives a mean coefficient of 9.0 × 10⁻⁶/K and a mean Grüneisen parameter of 1.02, both at 300 K. Along an axis the two sets' coefficients differ by up to 1.2 × 10⁻⁶/K. Both sets were chosen by the learned potentials PET-OMAD and PET-MAD, which give 9.3 and 8.0 × 10⁻⁶/K for the mean coefficient at 300 K, on structures that the potentials relaxed and DFT didn't.", "In the coarser set of wavevectors, the Grüneisen parameters of the groups of modes differ by up to 0.10, and their mean frequencies by up to 1%.", "Modes with a negative Grüneisen parameter cancel 15% of what the rest adds to the mean coefficient. In the coarser set that share is 17%.", "In DFT the crystal has no imaginary mode at the wavevectors that were calculated for these numbers, near the volume that zero-point motion gives it. The electrons are smeared by 0.25 eV, which can hide an instability that comes from states near the Fermi level. The crystal is stable throughout the zone in the learned potentials PET-OMAD, PET-MAD and PET-OMat, on structures that the potentials relaxed and DFT didn't.", "A separate calculation of its harmonic spectrum, by frozen waves, found no imaginary mode at its own wavevectors."]}, "run_times": {"this_property": ["The learned potential PET-OMAD, relaxation, and quasi-harmonic phonons in supercells (8-atom unit cell): 72 s on 4 vCPUs (Intel Xeon).", "The learned potential PET-MAD, relaxation, and quasi-harmonic phonons in supercells (8-atom unit cell): 2.0 min on 4 vCPUs (Intel Xeon).", "The learned potential PET-OMat, relaxation, and quasi-harmonic phonons in supercells (8-atom unit cell): 73 s on 4 vCPUs (Intel Xeon).", "r²SCAN+rVV10 single point, 14 runs (8 atoms, 432 k-points): 34 to 41 s each on 4 vCPUs (AMD EPYC), summing to 8.6 min.", "r²SCAN+rVV10 single point, 256 runs (32 atoms): from 33 s (40 k-points) to 2.8 min (30 k-points) on 16 vCPUs, summing to 4.2 h.", "Together these used 67 vCPU-hours."]}}